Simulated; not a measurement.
{"formula": "BaSn2O2(OH)2", "space_group": "P2_1/m", "property": "point defect", "of": {"defect": "H vacancy", "site": ["H", "2e", 0.7042, 0.25, 0.7808]}, "method": {"name": "r²SCAN+rVV10 supercell at one k-point, searched from several starting structures in PBEsol, corrected for its size, and set against HSE06's band edges", "program": "VASP 6.6.1, with our DFT code for the band edges and the permittivity, and pydefect 0.10.1 for the correction", "known_error": "This sort of defect wasn't checked systematically, but donors' levels deeper than 0.1 eV were 0.4 eV from measured ones on average, and anion vacancies' 0.6 eV, and localised holes were up to 0.8 eV too deep; formation energies were 0.5 eV off for Schottky and Frenkel pairs, nearly all in halides, and a like calculation of neutral oxygen vacancies was 0.8 eV off."}, "notes": ["The remaining notes are on the crystal's structure and ground state.", "The gap in r²SCAN+rVV10 is typically 20 to 30% too narrow, by our tests."], "caution": "Some of these results are doubtful; see the notes after them.", "structure": {"cell": {"a": 7.181, "b": 5.731, "c": 7.514, "beta": 108.46}, "sites": [["Ba", "2e", 0.191, 0.25, 0.4351], ["Sn", "2e", 0.0873, 0.25, 0.8927], ["Sn", "2e", 0.6475, 0.25, 0.1425], ["O", "2e", 0.5289, 0.25, 0.3593], ["O", "2e", 0.7942, 0.25, 0.7081], ["O", "4f", 0.1466, 0.5013, 0.7247], ["H", "2e", 0.6348, 0.25, 0.4805], ["H", "2e", 0.7042, 0.25, 0.7808]], "relaxed_in": "r²SCAN+rVV10", "starting_structure": "a measured one from the Crystallography Open Database"}, "values": {"host_band_gap_eV": 2.65, "stable_charges": [1, 0, -1], "further_charges_may_be_stable": true, "transition_levels": [{"charges": "+1/0", "above_valence_band_eV": 0.59, "below_conduction_band_eV": 2.06}, {"charges": "0/-1", "above_valence_band_eV": 0.7, "below_conduction_band_eV": 1.95, "kind": "hole localised at the defect"}], "formation_energy_with_fermi_level_at_valence_band_top_eV": {"+1": 1.14, "0": 1.73, "-1": 2.43}, "formation_energy_with_fermi_level_in_mid_gap_eV": 1.1, "growth_for_these_energies": {"chemical_potentials_from_elements_at_0_K_eV": {"H": -0.2}, "in_equilibrium_with": ["the phases into which the crystal would decompose, in its place", "elemental Sn", "solid BaSnO₃", "solid BaSn(OH)₆ from the Materials Project", "solid SnO₂ from the Materials Project"]}, "unpaired_electrons": {"+1": 0, "0": 1, "-1": 0}}, "ground_state": {"method": "r²SCAN+rVV10", "program": "our DFT code", "energy_above_hull_meV_per_atom": 30, "magnetic_order": "none"}, "notes_on_the_results": {"notes": ["Charges from +1 to −3 were calculated, in a supercell of 72 atoms whose images lie 10.3 Å apart. There, at one mean-value k-point, away from Γ, VASP relaxed about 18 defect structures with PBEsol, and then, with r²SCAN+rVV10, the best at each charge that the defect held. A relaxation stops, often at its first step in the second functional, once it is predicted to gain under 4 meV more in the first or 8 meV in the second, and that gain is counted. One that runs out of steps may have up to 50 meV left. The size correction (after Kumagai and Oba) uses a static permittivity of 7.1 to 15.0 by axis. Of two sites it is on the one that is lowest at a charge of −1, by 0.30 eV in PBEsol. Its other charges were started only there, and on another site its levels may differ.", "Aligned by the mean electrostatic potential, HSE06's valence-band top lies 0.28 eV below r²SCAN+rVV10's, and its conduction-band bottom 0.19 eV above r²SCAN+rVV10's, whose gap is 2.19 eV with the supercell's settings. These values leave out spin–orbit coupling, which hardly changes the ground state's gap. Unless it is said below, a deep level stays put while those edges move, so its depth changes by that edge's shift.", "At the level (0/−1) the hole is localised on and around one Sn (one with 3 O neighbours). Its energy is taken from the orbital that it empties, in the distorted cell with that orbital filled, since r²SCAN would spread it out, and moves with the valence-band top from r²SCAN to HSE06. In our tests holes that spread this far over their neighbours came out 0.2 to 0.3 eV too deep in a cell of the usual size.", "At a charge of −1, its nearest O (at first 0.97 Å away) moves about 0.35 Å outwards. At a charge of +1, one O atom nearby moves 1.4 Å, into the empty site, and then has 2 Sn at 1.98 to 2.24 Å and 1 H at 2.33 Å, while one other O atom moves 0.7 Å towards the site. At a charge of 0 the defect has the localised hole. 36% of its orbital is on one Sn, with 40% in all on three O nearby. The Sn's 3 bonds to O, of 2.00 to 2.08 Å, shorten by 0.06 Å. The Sn moves 0.19 Å relative to those neighbours.", "By these energies the crystal can't form from H₂ and O₂ at 1000 K and 1 bar (−0.71 eV for H and −1.10 eV for O), so, of the growths that its competing phases allow, the one that needs the least of those gases is taken, whether or not it is the best. These energies put the crystal 30 meV per atom above its competing phases of other formulas, which is within the functional's error, so it is taken as level with them, which narrows the chemical potentials' range or fixes them.", "The following capture's numbers are only for information, and aren't settled, since the carrier is loosely trapped, and in GaN such a one's emission came out 0.8 eV too low. At a charge of 0 the defect can capture an electron from the conduction-band bottom, which frees 1.95 eV. The atoms then move, by 2.9 amu^½ Å in mass-weighted distance, and give 0.59 eV to phonons, so the emission peaks at 1.36 eV. Of that relaxation, 0.23 eV is the correction for the cell's size, mostly for the ions' polarisation beyond it. The motion and its forces are only those within the cell. By the forces that set off that motion, the phonons' mean energy is 79 meV, and so the Huang–Rhys factor is 7.5. That makes the band 0.51 eV wide at half its height in the cold, and 0.53 eV at 300 K. The two states' parabolas cross 0.79 eV up, which is the classical barrier to capture without light. Any error in HSE06's gap passes into these energies.", "Whether the perfect crystal traps a hole as deeply isn't known.", "With the Fermi level less than 0.22 eV below the conduction-band bottom its energy is below zero, so it would form until it had pushed the Fermi level back.", "The charge 0 is stable by only 0.06 eV, which is within this method's error, so it may not be stable at all. No charge more positive than +1 was calculated, though one was stable low in the gap for most such vacancies that we took further, so a level may be missing. At a charge of +1 it has in effect become O on H's site beside a vacancy of O. No barrier to that change was calculated, so a plain vacancy may persist, with other levels. Only the nearest neighbours are listed, so longer bonds may be left out. HSE06 often makes so wide a gap too narrow, by a few tenths of an eV or, in the widest, by over 2 eV, so levels may lie further from one edge or both than is given, and one just inside the true gap may be missed. The edges' error also passes into the formation energies of charged states, and of those with a shallow or localised carrier.", "At positive charges the search also started with the atom that has lost its H bonded to a neighbouring one. The sites were compared without such starts, which only the reported one had. Where that left a charge with several likely forms, r²SCAN+rVV10 relaxed each, and chose among them. A lower form that none of the starts leads to isn't ruled out.", "The remaining notes are on the crystal's structure and ground state.", "The crystal's relaxation began in space group P2_1 with 18 atoms in the primitive cell, and ended within 0.03 Å of the higher symmetry of space group P2_1/m."]}, "run_times": {"this_property": ["Our DFT code, r²SCAN single point (18 atoms, 36 k-points): 29 s on 4 vCPUs (AMD EPYC).", "Our DFT code, r²SCAN single point (18 atoms, 150 k-points): 12 s on 16 vCPUs (AMD EPYC).", "Our DFT code, r²SCAN single point with band energies, 2 runs (18 atoms, 36 k-points): 11 s (bands at 47 k-points) and 18 s (bands at 93 k-points) on 16 vCPUs (AMD EPYC).", "Our DFT code, r²SCAN single point with band energies (18 atoms, 36 k-points, bands at 27 k-points): 45 s on 4 vCPUs (AMD EPYC).", "Our DFT code, HSE06 single point with band energies (18 atoms, 36 k-points, bands at 2 k-points): 88 s on 16 vCPUs (AMD EPYC).", "Our DFT code, r²SCAN single point with band energies (18 atoms, 64 k-points, bands at 4 k-points): 38 s on 4 vCPUs (Intel Xeon).", "Our DFT code, r²SCAN DFPT Γ-point phonons, permittivity and Born charges with their ground state (18 atoms, 60 k-points, further k-points of its own for the field's response): 46 s on 16 vCPUs (AMD EPYC).", "pydefect, finite-size charge corrections, 29 runs: 1 to 5 s each on 4 vCPUs, summing to 89 s.", "Its runs, timed or not, include those on the perfect crystal, and any on an element, but not those behind its hull of competing phases."]}}